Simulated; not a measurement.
{"formula": "Rb2PuBr6", "space_group": "Fm-3m", "property": "orbital make-up of the electronic states", "method": {"name": "r²SCAN+U (U = 1 eV on Pu), with Löwdin's projections of the states", "program": "dft", "known_error": "We haven't tested it with a U on an f shell, and without a U another choice of orbitals often changes a share by 10 to 60% of itself, and typically moves a centre by 0.1 eV, or by 0.3 for an early metal's d and 0.7 for a metal's p."}, "notes": ["The DFT code projects the states on free atoms' orbitals, made orthogonal by Löwdin's method, and our own script averages over energy, so counts and shares are approximate.", "A shell's centre is the mean energy of the middle 80% of its filled states, over all its element's atoms, and its marks are the means around their 10% and 90% points. Its count includes its share of the bonds, so a formally empty shell has one too.", "Energies are from the valence-band top, and states are counted down to −12 eV, or −17 for Rb 4p, Pu 6d and Br 4p. A shell may have gaps between its marks, so its centre is a mean and needn't be a level. Weight in a distant band can pull a mark far out, and the centre too.", "The U lowers the filled states of the shell that it acts on and raises the empty ones, so these figures depend on its size.", "In reality the 5f states of Pu are much changed by spin–orbit coupling and by correlation, which are left out, so their figures are only a rough guide.", "The shares of the highest filled and the lowest empty state are means over any states that are degenerate with them. Those within 0.3 eV can differ, since a flatter band nearby can outweigh that state.", "The rest of the states lies in shells that aren't named, such as most elements' outer s, or in no orbital, as between the atoms. Most metals' empty p shells aren't projected on, so their neighbours' counts and shares take in part of that weight.", "The d shell of Pu is wide enough to take in part of the neighbours' states, so its weight in the filled states can be too high.", "These states are calculated without spin–orbit coupling, which would split Br 4p and Rb 4p.", "The remaining notes are on the crystal's structure and ground state.", "r²SCAN+U can choose the wrong magnetic order, or give one to a crystal that really has none."], "caution": "The crystal's structure or ground state is in some doubt; see the notes after the results.", "structure": {"cell": {"a": 10.987}, "sites": [["Rb", "8c", 0.25, 0.25, 0.25], ["Pu", "4a", 0, 0, 0], ["Br", "24e", 0.2507, 0, 0]], "relaxed_in": "r²SCAN+U (U = 1 eV on Pu)", "starting_structure": "a calculated one from the Alexandria database"}, "values": {"filled_shells": {"Rb 4p": {"electrons_per_atom": 6.0, "centre_eV": -9.61, "lower_mark_eV": -9.6, "upper_mark_eV": -9.6}, "Pu 6d": {"electrons_per_atom": 2.4, "centre_eV": null, "lower_mark_eV": null, "upper_mark_eV": -1.5}, "Pu 5f": {"electrons_per_atom": 4.9, "centre_eV": -1.65, "lower_mark_eV": -2.2, "upper_mark_eV": -0.4}, "Br 4p": {"electrons_per_atom": 5.4, "centre_eV": -1.29, "lower_mark_eV": -2.3, "upper_mark_eV": -0.4}}, "shares_within_0.3_eV_of_the_valence_band_top_percent": {"Br 4p": 86, "Pu 5f": 13, "the rest": 1}, "shares_within_0.3_eV_of_the_conduction_band_bottom_percent": {"Pu 5f": 82, "Br 4p": 17, "the rest": 1}, "shares_of_the_highest_filled_state_percent": {"Br 4p": 65, "Pu 5f": 33, "the rest": 1}, "shares_of_the_lowest_empty_state_percent": {"Pu 5f": 92, "Br 4p": 6, "the rest": 1}}, "ground_state": {"method": "r²SCAN+U", "program": "dft", "energy_above_hull_meV_per_atom": 0, "magnetic_order": "antiferromagnetic"}, "notes_on_the_results": {"notes": ["Part of Pu 6d lies far down, among the s bands, which pull its lower mark down to −13.6 eV, and can pull its centre too, which comes out at −4.10 eV, so neither is given as a value.", "The highest energy at which Rb 4p holds most of the states is −9.53 eV, and the next band begins 6.40 eV above that.", "The remaining notes are on the crystal's structure and ground state.", "The ground state's moments on plutonium are the spins alone, without the orbital moments that spin–orbit coupling brings. The real moments on plutonium, and their order, may be quite different, or they may vanish.", "The spins lie 7.7 Å or more apart and hardly couple, so they would be paramagnetic at all but the lowest temperatures.", "An order of the f orbitals strains the crystal by up to 1.6% and shifts atoms by up to 0.08 Å, which is averaged out in the structure that is given.", "The electrons with a U may settle in several states, and this is the lowest that a search found in this cell. An order of f orbitals can distort a crystal far more here than it really does."]}, "run_times": {"this_property": ["r²SCAN+U single point with density of states (18 atoms, 48 k-points, 405-point k-mesh for the density of states, spin-polarised): 56 s on 16 vCPUs (AMD EPYC)."]}}